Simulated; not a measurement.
{"formula": "SrPd3P", "space_group": "P4mm", "property": "Bader charges", "method": {"name": "r²SCAN, with Bader's analysis of the density", "program": "our DFT code", "known_error": "In our tests on over 100 crystals, our DFT code's and VASP's mean charges of an element differed by 0.01 e in the median, and by about 0.3 e at most, in perchlorates, where our DFT code's match a calculation with all the electrons."}, "notes": ["Sites are numbered by element in the order of the structure's list, and are given only where an element's atoms differ by 0.05 e or more.", "A Bader charge is not an oxidation state: in a salt it's usually smaller, and in an alloy it also counts how the atoms share the space.", "Our own script averages the atoms' charges, and gives any maximum of the density on a bond between two like atoms of a non-metal or metalloid to those atoms.", "Electrons between the atoms, as in an electride, count as an atom's unless the density has a maximum there."], "structure": {"cell": {"a": 4.398, "c": 4.883}, "sites": [["Sr", "1a", 0, 0, 0], ["Pd", "1b", 0.5, 0.5, 0.147], ["Pd", "2c", 0.5, 0, 0.5025], ["P", "1b", 0.5, 0.5, 0.6774]], "relaxed_in": "r²SCAN", "starting_structure": "a calculated one from the Alexandria database"}, "values": {"mean_charges_e": {"Sr": 1.44, "Pd": -0.39, "P": -0.27}, "charges_of_unlike_sites_e": {"Pd1": -0.45, "Pd2": -0.36}, "mean_basin_volumes_Å3": {"Sr": 17.6, "Pd": 20.4, "P": 15.5}}, "ground_state": {"method": "r²SCAN", "program": "our DFT code", "energy_above_hull_meV_per_atom": 15, "magnetic_order": "none"}, "notes_on_the_results": {"notes": ["The remaining notes are on the crystal's structure and ground state.", "The crystal lies 15 meV per atom above another structure of this formula, one from OQMD in space group I4_1md."]}, "run_times": {"this_property": ["Our DFT code, r²SCAN single point with Bader charges (5 atoms, 896 k-points): 25 s on 4 vCPUs (Intel Xeon)."]}}